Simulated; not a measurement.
{"formula": "Mn3Pa2O8", "space_group": "C2/m", "property": "band gap", "method": {"name": "HSE06, without phonons or spin–orbit coupling, but for the values that name the coupling", "program": "dft", "known_error": "In our tests on eight chalcogenides of divalent manganese, HSE06 missed the measured gap by 0.3 eV on average, and was about 1 eV too narrow in the one oxide."}, "notes": ["Whether the gap is direct is judged in the zone of the magnetic cell, which is twice as large as the crystal's primitive cell and folds its bands.", "Excitations within a partly filled d shell can absorb light far below this gap.", "That is with the moments along c, and is only an estimate, since a magnet's band edges may be other states in the two methods.", "The remaining notes are on the crystal's structure and ground state.", "Few compounds of Pa have been made, so a missing competing phase is likelier than usual.", "r²SCAN+U can choose the wrong magnetic order, or give one to a crystal that really has none."], "structure": {"cell": {"a": 11.384, "b": 6.247, "c": 5.221, "beta": 111.12}, "sites": [["Mn", "2a", 0, 0, 0], ["Mn", "4h", 0, 0.2667, 0.5], ["Pa", "4i", 0.2705, 0, 0.8209], ["O", "4i", 0.1157, 0, 0.4397], ["O", "4i", 0.3858, 0, 0.5927], ["O", "8j", 0.1284, 0.2287, 0.9213]], "relaxed_in": "r²SCAN+U (U = 1.7 eV on Mn)", "starting_structure": "a calculated one from the Alexandria database"}, "values": {"band_gap_eV": 2.6, "gap_type": "indirect", "least_direct_gap_eV": 2.71, "band_gap_with_spin_orbit_eV": 2.55, "sizes_of_the_largest_moments_within_atomic_spheres_μB": {"Mn": 4.25}}, "ground_state": {"method": "r²SCAN+U", "program": "dft", "energy_above_hull_meV_per_atom": 92, "band_gap_eV": 1.51, "band_gap_with_spin_orbit_eV": 1.46, "magnetic_order": "antiferromagnetic"}, "notes_on_the_results": {"notes": ["The gap with spin–orbit coupling is HSE06's, less the 0.05 eV that the coupling takes from the gap in r²SCAN+U on this structure."]}, "run_times": {"this_property": ["HSE06 single point with band energies (26 atoms, 24 k-points, bands at 6 k-points, spin-polarised): 17 min on 16 vCPUs (Intel Xeon)."]}}